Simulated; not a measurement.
{"formula": "Cs2AgSbCl6", "space_group": "Fm-3m", "property": "the gap in a hybrid whose exact exchange follows the crystal's screening at every distance", "method": {"name": "a range-separated dielectric-dependent hybrid, starting from the crystal as relaxed in r²SCAN+rVV10", "program": "dft", "run_in": "DD-RSH-CAM with spin–orbit coupling", "in_general": "DD-RSH-CAM (Chen et al., 2018, Phys. Rev. Materials 2, 073803) has full exact exchange at short range, and at long range a share 1/ε∞, by r²SCAN. Elements beyond Ni bring spin–orbit coupling, except beside some lanthanides. Zero-point motion is omitted. On 37 semiconductors without O or Cu, at measured cells, its mean error was 0.16 eV, and plain HSE06's 0.22. Many oxides' gaps are 0.5 to 1 eV too wide. The DFT code gives the permittivity, the screening and the levels. Our own scripts fit the range, and find the band edges, taking levels between the k-mesh's points from a like hybrid of shorter range."}, "notes": ["The share at long range is the inverse of the electronic permittivity, which by perturbation theory in r²SCAN is 4.21."], "structure": {"cell": {"a": 10.616}, "sites": [["Cs", "8c", 0.25, 0.25, 0.25], ["Ag", "4a", 0, 0, 0], ["Sb", "4b", 0.5, 0.5, 0.5], ["Cl", "24e", 0.2512, 0, 0]], "relaxed_in": "r²SCAN+rVV10", "starting_structure": "a measured one from the Crystallography Open Database"}, "values": {"band_gap_by_DD-RSH-CAM_in_eV": 3.16, "excess_of_the_least_direct_gap_over_the_band_gap_by_DD-RSH-CAM_in_eV": 1.06, "electronic_permittivity_by_r²SCAN": 4.21, "inverse_range_of_the_screening_in_Å⁻¹": 1.19}, "notes_on_the_results": {"notes": ["The DFT code calculated the crystal as relaxed in r²SCAN+rVV10, with no atom moved, and made its orbitals self-consistent in the dielectric-dependent hybrid DD-RSH-CAM. Here its share of exact exchange falls from 100% at short range to 23.8% at long range, and the rest is PBE's. The share is half way down when two electrons are 0.40 Å apart.", "The inverse range, μ = 1.19 Å⁻¹, is fitted to the screening, as calculated at 1242 wavevectors in the random-phase approximation on r²SCAN's bands.", "Band gap in DD-RSH-CAM, with spin–orbit coupling: 3.16 eV, indirect, from X to L. The least direct gap is 4.23 eV, at a point near k = (0.78, 0.44, 0.22). Without the coupling the band gap is 3.21 eV. Here k is in the reciprocal axes of the conventional cell."]}, "run_times": {"this_calculation": ["r²SCAN DFPT permittivity and Born charges with their ground state (10 atoms, 4×4×4 k-mesh, further k-points of its own for the field's response): 11 s on 16 vCPUs (AMD EPYC).", "RPA@r²SCAN dielectric matrix at one q-point with its ground state (10 atoms, 1 k-point, 1,248 empty bands, 150 eV screening cutoff): 15 s on 16 vCPUs (Intel Xeon).", "DD-RSH-CAM single point (10 atoms, 3×3×3 k-mesh): 13 s on 16 vCPUs (AMD EPYC).", "DD-RSH-CAM's screened stand-in single point with band energies (10 atoms, 3×3×3 k-mesh, bands at 4 k-points): 55 s on 16 vCPUs (Intel Xeon).", "r²SCAN+SOC single point with band energies (10 atoms, 3×3×3 k-mesh, with a search for the band edges over many further k-points): 9 s on 16 vCPUs (AMD EPYC).", "DD-RSH-CAM+SOC single point (10 atoms, 3×3×3 k-mesh): 95 s on 16 vCPUs (Intel Xeon).", "DD-RSH-CAM's screened stand-in+SOC single point with band energies (10 atoms, 3×3×3 k-mesh, bands at 3 k-points): 3.3 min on 16 vCPUs (AMD EPYC).", "Together these used 1.8 vCPU-hours."]}}